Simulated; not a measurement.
{"formula": "C2H8Li2N10O3", "space_group": "P-1", "property": "refractive index and optical absorption", "method": {"name": "r²SCAN+rVV10 by independent particles, moved to HSE06's gap, without excitons, local fields, phonons or spin–orbit coupling", "program": "dft", "known_error": "In our tests on 54 crystals with direct gaps over 1.2 eV, it missed the refractive index measured below the gap by 3% on average, while Abbe numbers were about a quarter too high, and absorption near the edge was often only half the measured."}, "notes": ["Local fields would lower the index and the absorption most for light polarised perpendicular to its layers. In our tests on four layered semiconductors, that index less the one within the layers was 0.2 to 0.6 too high, so a large birefringence may be half the real one, and a small one many times too small or of the wrong sign.", "Coordinates of k are in the reciprocal axes of the conventional cell.", "The remaining notes are on the crystal's structure and ground state.", "The gap in r²SCAN+rVV10 is typically 20 to 30% too narrow, by our tests."], "structure": {"cell": {"a": 6.665, "b": 7.668, "c": 9.929, "alpha": 83.77, "beta": 75.39, "gamma": 66.39}, "sites": [["Li", "2i", 0.0121, 0.361, 0.4263], ["Li", "2i", 0.071, 0.8625, 0.1663], ["C", "2i", 0.2975, 0.1493, 0.1122], ["C", "2i", 0.3192, 0.9457, 0.439], ["O", "2i", 0.1404, 0.5644, 0.7209], ["O", "2i", 0.2213, 0.488, 0.4188], ["O", "2i", 0.321, 0.6122, 0.1452], ["N", "2i", 0.1206, 0.1645, 0.9586], ["N", "2i", 0.1362, 0.0469, 0.6412], ["N", "2i", 0.1587, 0.0993, 0.5068], ["N", "2i", 0.1786, 0.067, 0.0734], ["N", "2i", 0.1996, 0.297, 0.9312], ["N", "2i", 0.2754, 0.8709, 0.6521], ["N", "2i", 0.3155, 0.2923, 0.0258], ["N", "2i", 0.3805, 0.1052, 0.229], ["N", "2i", 0.3922, 0.9326, 0.2958], ["N", "2i", 0.3958, 0.8021, 0.5252], ["H", "2i", 0.1513, 0.4771, 0.8014], ["H", "2i", 0.1977, 0.6582, 0.7341], ["H", "2i", 0.2752, 0.5398, 0.3295], ["H", "2i", 0.3113, 0.5099, 0.0987], ["H", "2i", 0.3568, 0.4, 0.4507], ["H", "2i", 0.4463, 0.6407, 0.0861], ["H", "2i", 0.5074, 0.1458, 0.2328], ["H", "2i", 0.4563, 0.1765, 0.7358]], "relaxed_in": "r²SCAN+rVV10", "starting_structure": "a measured one from the Crystallography Open Database"}, "values": {"refractive_index_at_long_wavelengths": 1.66, "electronic_permittivity": 2.74, "refractive_index_at_589_nm": 1.68, "refractive_index_at_589_nm_by_polarisation": {"nearly perpendicular to the bc plane": 1.59, "at 29° from b": 1.65, "at 36° from c": 1.79}, "birefringence_at_long_wavelengths": 0.19, "birefringence_at_589_nm": 0.202, "abbe_number": 40, "onset_of_direct_absorption_at_1_per_μm_eV": 5.25, "onset_above_band_gap_eV": 0.05, "onset_of_direct_absorption_at_10_per_μm_eV": 5.46, "direct_absorption_at_589_nm_per_μm": 0, "efficiency_of_an_ideal_solar_cell_0.5_μm_thick_by_direct_absorption_percent": 0.0}, "ground_state": {"method": "r²SCAN+rVV10", "program": "dft", "energy_above_hull_meV_per_atom": 210, "magnetic_order": "none"}, "notes_on_the_results": {"notes": ["Every transition is moved up by 1.08 eV, which makes the least direct gap 5.25 eV, as in HSE06. The band gap in HSE06 is 5.20 eV, and without phonons nothing is absorbed between the two.", "The transition across r²SCAN+rVV10's least direct gap, at the zone-boundary point k = (0.5, 0, 0), is weak: its Kane energy 2|p|²/m is 0.31 eV, as a mean over polarisations. The first transition at that point whose mean Kane energy is 1 eV or more lies 1.88 eV higher.", "Some polarisation reaches 1 per μm at 5.25 eV, and at 5.43 eV all of them do, a spread of 0.18 eV. The first polarisation lies at 39° from b and the last at 32° from c, 86° apart.", "Up to 12 eV, the mean ε₂, smoothed, has peaks of 1.8 at 5.7 eV, 3.8 at 7.3 eV and 2.9 at 9.1 eV.", "The onsets share the error of HSE06's gap. In our tests on crystals other than halides to which it gave 4 to 6 eV, HSE06 missed 14 measured band gaps by 0.4 eV on average, nearly always too narrow, and 28 edges of absorption by as much, either way."]}, "run_times": {"this_property": ["HSE06 single point with band energies (50 atoms, 18 k-points, bands at 7 k-points): 45 s on 16 vCPUs (AMD EPYC).", "r²SCAN+rVV10 single point with independent-particle optics, 2 runs (50 atoms, 48 k-points): 30 s (1 k-point for the optics, 74 empty bands) and 6.4 min (114 empty bands) on 16 vCPUs (AMD EPYC).", "Together these used 2.0 vCPU-hours."]}}